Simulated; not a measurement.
{"material": "amorphous SiO₂/largely crystalline HfO₂ with an oxide layer of 50% Mg and 50% Sr", "family": "dipole layers between amorphous silica and largely crystalline hafnia", "design": {"dopant": "Mg", "codopant": "Sr", "share": 50}, "added_cations_1e14_per_cm2": {"Mg": 3.63, "Sr": 3.63}, "method": "Learned potentials made this structure. NEP89 quenched the two films, and PET-MAD relaxed them, and then, with every mass set to 25 u, melted the middle of the stack at 5000 K, held it at 3200 K for 4.5 ps, cooled it to 1400 K in 9 ps and then to 100 K, and relaxed it. r²SCAN at 500 eV (PAW, Γ point, dipole correction) then relaxed it for up to 12 steps, towards 0.12 eV/Å. Atoms tagged 0 stayed where the potentials put them, and those tagged 2 moved as one body. The undoped stacks' and crystalline oxides' values were calculated beforehand in the DFT code, with the same PAW files. A threshold shift is the vacuum step of a blank, which is the same stack with a layer of HfO₂, less this stack's.", "check_against_measurements": "This method missed its check: for six elements, differences between mean shifts were 0.32 V off, where 0.25 was allowed and predicting no change gives 0.44. That supports a large change's direction, and not its size. The other quantities are unchecked. Measured with Sr alone, in other stacks: the most negative of five caps of unknown dose (Kirsch et al., Applied Physics Letters, 2008), whose shifts were 0.25 to 0.6 V in size (Sivasubramani et al., VLSI Symposium 2007).", "limits": "There is no silicon channel, gate metal or fixed charge, and the layer was put at the interface by hand. The potentials have no explicit long-range electrostatics. PET-MAD's energies favour large dipoles more than r²SCAN's do, so it probably exaggerates differences between layers. The slab's free faces can set its gap. The melt's height is fixed by an assumed volume for each oxide, which the added thickness mostly repeats.", "note": "This is one small glass. Its step scatters from glass to glass by 0.6 to 1.2 V, depending on the layer, so only the mean of many is a prediction. A state's shares are as the DFT code divides it among the atoms, and another division would give other shares.", "zero_of_the_shifts": "The blank only adds HfO₂ to HfO₂, which should shift nothing, yet its vacuum step lies 0.26 ± 0.05 V from that of the stack with no layer, for an unknown cause. So the zero of these shifts is unsure by about that much, and those from the blank were mostly more negative than the measured ones.", "threshold_shift_of_all_cells_V": {"mean": -0.717, "standard_error": 0.08, "cells": 128, "mean_from_the_stack_with_no_layer": -0.452}, "r2SCAN": {"vacuum_step_hafnia_less_silica_eV": -0.695, "slab_gap_eV": 4.097, "highest_filled_state_shares": {"O": 0.94, "Si": 0.02, "Hf": 0.01, "Mg": 0.01, "Sr": 0.02}, "lowest_empty_state_shares": {"O": 0.39, "Si": 0.0, "Hf": 0.61, "Mg": 0.0, "Sr": 0.0}, "threshold_shift_V": -0.332, "largest_force_left_eV_per_angstrom": 0.077, "dopants": {"Mg": {"effective_coordination_number": 4.47, "oxygen_bond_angstrom": 2.011, "share_of_its_oxygens_on_Si": 0.38, "share_of_its_oxygens_on_Hf": 0.62}, "Sr": {"effective_coordination_number": 4.54, "oxygen_bond_angstrom": 2.486, "share_of_its_oxygens_on_Si": 0.39, "share_of_its_oxygens_on_Hf": 0.61}}, "Si_O_Si_bridges": 44, "oxygens_on_one_Si": 8, "O_O_bonds": 0}, "structure_from_the_learned_potentials": {"cell_angstrom": [10.5, 10.5, 28.0], "elements": "O Si O Si O O O O O O Si O Si O O O O Si O Si O O O Si O O Si O O O O Si Si Si O O Si O Si O O O O O O O Si Si Si O Si O Si Si O Si O O O O Si O Si Si O O O O O O Si O O Hf O O O O O O O Hf O O Hf O O Hf Hf Hf Hf O O O O O Hf O O O O O Hf O Hf Hf Hf O Hf O Hf Hf O O O Hf O Hf Hf O O O O Hf O O O O O O Hf O O Hf O O Hf O O Hf Hf O O O O Mg O O Sr O Mg O O O Mg O Sr Sr Sr Mg", "tags": "1000110001011011010110111001100111110001110011100010011110000100000001001121121222111222111222112121122121211221121121122122122221122211211222111111111111111111", "positions_angstrom": [[3.216, 0.604, 11.677], [8.499, 0.38, 6.253], [6.005, 5.307, 7.845], [9.253, 5.872, 6.788], [6.804, 2.218, 11.832], [6.956, 3.862, 9.802], [2.183, 1.842, 8.033], [8.112, 10.235, 7.696], [0.698, 2.908, 6.113], [6.226, 9.134, 9.354], [9.8, 2.844, 6.96], [9.745, 5.713, 10.442], [0.98, 1.617, 9.113], [5.594, 0.103, 7.226], [1.501, 2.535, 10.321], [9.191, 1.644, 11.13], [1.512, 9.627, 7.702], [6.884, 8.71, 10.785], [10.091, 1.973, 8.297], [9.326, 7.074, 9.654], [4.382, 3.996, 9.627], [7.318, 10.379, 5.241], [6.949, 1.1, 9.475], [3.935, 4.426, 11.175], [7.614, 10.058, 11.444], [7.854, 5.862, 5.955], [1.434, 7.113, 5.938], [1.294, 8.897, 11.901], [2.54, 8.52, 9.715], [1.994, 0.681, 5.673], [9.397, 4.352, 7.326], [1.094, 9.186, 10.346], [10.047, 2.199, 12.44], [2.326, 1.912, 11.622], [9.675, 6.363, 13.069], [5.935, 9.685, 13.976], [5.011, 2.874, 6.038], [5.503, 6.865, 5.737], [4.252, 7.87, 5.745], [8.022, 7.618, 10.449], [5.65, 6.975, 14.245], [0.798, 0.179, 9.857], [9.069, 6.907, 8.051], [4.816, 9.271, 5.029], [10.429, 8.236, 9.777], [3.149, 5.774, 11.216], [6.774, 3.842, 11.422], [2.5, 8.381, 8.094], [2.096, 2.129, 6.429], [8.59, 2.023, 6.23], [5.305, 8.339, 13.413], [5.71, 4.23, 5.457], [5.738, 3.947, 8.721], [9.486, 5.21, 11.988], [7.907, 4.714, 12.153], [7.667, 1.118, 10.933], [10.245, 3.804, 12.308], [1.685, 7.072, 7.558], [0.053, 6.23, 5.82], [9.991, 10.393, 5.947], [1.025, 9.971, 6.172], [3.697, 8.407, 13.175], [6.66, 10.376, 8.408], [6.28, 5.552, 6.244], [3.852, 8.416, 7.212], [5.303, 1.534, 5.156], [3.381, 3.003, 6.004], [5.571, 2.79, 7.582], [1.128, 8.597, 5.344], [1.021, 1.543, 12.583], [5.718, 0.02, 5.603], [2.946, 6.941, 5.253], [4.653, 2.569, 19.063], [7.665, 9.218, 16.894], [6.388, 9.355, 21.151], [7.963, 8.041, 18.604], [1.159, 6.056, 19.038], [6.385, 4.109, 21.152], [8.371, 8.301, 15.374], [8.138, 3.782, 22.963], [8.138, 9.034, 22.964], [4.636, 5.223, 21.446], [4.687, 5.335, 19.292], [1.175, 0.377, 19.314], [9.872, 0.925, 18.525], [9.886, 9.357, 21.147], [1.144, 1.34, 22.91], [8.136, 10.472, 21.437], [9.686, 2.099, 15.644], [2.963, 1.428, 18.895], [8.207, 4.254, 17.609], [9.89, 1.382, 20.956], [4.638, 1.34, 22.91], [2.884, 4.11, 21.153], [2.549, 3.069, 17.78], [8.773, 0.529, 16.727], [4.638, 10.47, 21.438], [4.566, 0.116, 19.36], [1.135, 3.78, 22.971], [4.687, 7.904, 19.232], [6.709, 2.932, 17.819], [6.387, 6.633, 20.961], [2.886, 7.886, 22.542], [8.102, 5.488, 19.313], [2.886, 2.634, 22.538], [4.731, 3.921, 17.565], [9.887, 2.636, 22.538], [9.51, 5.873, 17.172], [1.409, 9.478, 16.729], [1.132, 9.034, 22.965], [1.137, 5.221, 21.445], [9.774, 7.012, 18.77], [8.558, 3.751, 15.684], [2.889, 1.387, 20.95], [2.791, 8.183, 17.43], [3.138, 6.719, 18.795], [4.633, 3.78, 22.966], [6.315, 6.82, 18.768], [2.55, 1.964, 15.868], [9.89, 4.106, 21.152], [8.13, 1.344, 22.908], [3.045, 0.808, 14.454], [1.143, 6.593, 22.914], [1.136, 10.473, 21.437], [5.925, 7.984, 17.031], [2.891, 6.636, 20.958], [2.885, 9.361, 21.156], [9.886, 6.632, 20.961], [8.139, 6.592, 22.916], [10.402, 8.743, 17.883], [6.266, 1.238, 18.804], [6.385, 1.383, 20.952], [4.638, 9.03, 22.964], [6.388, 7.884, 22.542], [5.399, 4.454, 11.96], [8.101, 0.321, 19.3], [9.887, 7.889, 22.54], [6.354, 5.388, 17.11], [3.096, 0.321, 17.178], [6.385, 2.635, 22.536], [8.139, 5.222, 21.443], [4.637, 6.59, 22.92], [1.153, 9.132, 14.869], [9.643, 2.833, 18.011], [0.697, 0.963, 16.744], [4.538, 9.348, 17.748], [3.584, 5.649, 17.015], [5.849, 8.082, 11.816], [1.203, 4.98, 16.648], [3.232, 3.206, 12.027], [3.001, 7.58, 11.597], [4.343, 2.965, 15.829], [6.116, 0.048, 17.24], [0.934, 3.054, 15.28], [2.422, 9.918, 13.278], [9.275, 1.61, 13.75], [7.86, 6.016, 14.683], [5.181, 1.391, 13.715], [9.721, 8.828, 13.483], [4.973, 6.653, 15.986]]}, "structure_after_r2SCAN": {"cell_angstrom": [10.5, 10.5, 28.0], "elements": "O Si O Si O O O O O O Si O Si O O O O Si O Si O O O Si O O Si O O O O Si Si Si O O Si O Si O O O O O O O Si Si Si O Si O Si Si O Si O O O O Si O Si Si O O O O O O Si O O Hf O O O O O O O Hf O O Hf O O Hf Hf Hf Hf O O O O O Hf O O O O O Hf O Hf Hf Hf O Hf O Hf Hf O O O Hf O Hf Hf O O O O Hf O O O O O O Hf O O Hf O O Hf O O Hf Hf O O O O Mg O O Sr O Mg O O O Mg O Sr Sr Sr Mg", "tags": "1000110001011011010110111001100111110001110011100010011110000100000001001121121222111222111222112121122121211221121121122122122221122211211222111111111111111111", "positions_angstrom": [[3.195, 0.743, 11.645], [8.499, 0.38, 6.253], [6.005, 5.307, 7.845], [9.253, 5.872, 6.788], [6.803, 2.246, 11.811], [6.962, 3.872, 9.788], [2.183, 1.842, 8.033], [8.112, 10.235, 7.696], [0.698, 2.908, 6.113], [6.22, 9.139, 9.337], [9.8, 2.844, 6.96], [9.76, 5.771, 10.425], [0.981, 1.656, 9.112], [5.594, 0.103, 7.226], [1.472, 2.628, 10.285], [9.182, 1.746, 11.084], [1.512, 9.627, 7.702], [6.894, 8.758, 10.768], [10.091, 1.973, 8.297], [9.313, 7.12, 9.646], [4.384, 4.032, 9.627], [7.318, 10.379, 5.241], [6.936, 1.115, 9.46], [3.944, 4.511, 11.163], [7.688, 10.09, 11.39], [7.854, 5.862, 5.955], [1.434, 7.113, 5.938], [1.269, 8.968, 11.886], [2.516, 8.54, 9.712], [1.994, 0.681, 5.673], [9.397, 4.352, 7.326], [1.074, 9.231, 10.328], [10.011, 2.331, 12.4], [2.286, 2.034, 11.6], [9.609, 6.511, 13.016], [5.861, 9.954, 13.879], [5.011, 2.874, 6.038], [5.503, 6.865, 5.737], [4.252, 7.87, 5.745], [7.991, 7.625, 10.439], [5.608, 7.227, 14.206], [0.805, 0.228, 9.855], [9.069, 6.907, 8.051], [4.816, 9.271, 5.029], [10.387, 8.309, 9.758], [3.237, 5.902, 11.197], [6.783, 3.866, 11.406], [2.5, 8.381, 8.094], [2.096, 2.129, 6.429], [8.59, 2.023, 6.23], [5.258, 8.577, 13.37], [5.71, 4.23, 5.457], [5.738, 3.947, 8.721], [9.461, 5.314, 11.976], [7.899, 4.768, 12.115], [7.676, 1.164, 10.906], [10.257, 3.927, 12.276], [1.685, 7.072, 7.558], [0.053, 6.23, 5.82], [9.991, 10.393, 5.947], [1.025, 9.971, 6.172], [3.645, 8.604, 13.17], [6.66, 10.376, 8.408], [6.28, 5.552, 6.244], [3.852, 8.416, 7.212], [5.303, 1.534, 5.156], [3.381, 3.003, 6.004], [5.571, 2.79, 7.582], [1.128, 8.597, 5.344], [0.97, 1.644, 12.54], [5.718, 0.02, 5.603], [2.946, 6.941, 5.253], [4.495, 2.918, 18.945], [7.515, 9.554, 16.778], [6.222, 9.742, 21.047], [7.812, 8.393, 18.496], [0.994, 6.403, 18.941], [6.219, 4.495, 21.048], [8.27, 8.62, 15.286], [7.972, 4.169, 22.859], [7.971, 9.421, 22.86], [4.469, 5.61, 21.342], [4.524, 5.693, 19.184], [1.019, 0.725, 19.212], [9.716, 1.268, 18.44], [9.72, 9.744, 21.043], [0.978, 1.727, 22.807], [7.97, 10.858, 21.334], [9.543, 2.412, 15.574], [2.804, 1.779, 18.795], [8.052, 4.585, 17.516], [9.723, 1.769, 20.852], [4.472, 1.727, 22.806], [2.718, 4.496, 21.049], [2.388, 3.402, 17.663], [8.625, 0.849, 16.632], [4.472, 10.857, 21.334], [4.403, 0.477, 19.254], [0.968, 4.167, 22.867], [4.532, 8.257, 19.128], [6.555, 3.276, 17.72], [6.221, 7.02, 20.857], [2.72, 8.273, 22.438], [7.949, 5.844, 19.201], [2.72, 3.02, 22.434], [4.583, 4.267, 17.468], [9.721, 3.023, 22.435], [9.357, 6.205, 17.052], [1.26, 9.818, 16.65], [0.966, 9.42, 22.861], [0.97, 5.608, 21.341], [9.612, 7.35, 18.658], [8.387, 4.045, 15.59], [2.723, 1.773, 20.846], [2.633, 8.53, 17.337], [2.978, 7.076, 18.698], [4.466, 4.167, 22.862], [6.162, 7.178, 18.674], [2.416, 2.286, 15.76], [9.724, 4.492, 21.048], [7.963, 1.73, 22.804], [2.942, 1.089, 14.386], [0.977, 6.98, 22.81], [0.969, 10.86, 21.333], [5.774, 8.33, 16.932], [2.725, 7.023, 20.854], [2.719, 9.748, 21.052], [9.72, 7.019, 20.857], [7.972, 6.979, 22.812], [10.248, 9.078, 17.78], [6.107, 1.586, 18.696], [6.219, 1.77, 20.848], [4.472, 9.417, 22.86], [6.221, 8.271, 22.439], [5.401, 4.451, 11.958], [7.937, 0.688, 19.197], [9.721, 8.275, 22.436], [6.204, 5.728, 17.013], [2.938, 0.663, 17.086], [6.218, 3.022, 22.432], [7.972, 5.609, 21.339], [4.471, 6.977, 22.816], [1.045, 9.448, 14.789], [9.489, 3.173, 17.903], [0.543, 1.296, 16.655], [4.385, 9.699, 17.652], [3.418, 5.998, 16.92], [5.821, 8.229, 11.806], [1.056, 5.268, 16.578], [3.156, 3.351, 12.018], [2.968, 7.686, 11.636], [4.191, 3.311, 15.723], [5.959, 0.401, 17.13], [0.785, 3.359, 15.169], [2.366, 10.114, 13.26], [9.194, 1.802, 13.698], [7.791, 6.313, 14.664], [5.095, 1.67, 13.709], [9.643, 9.063, 13.401], [4.828, 6.98, 15.91]]}, "run_times": ["melt and quench of 2 cells with the learned potential PET-MAD, 64 runs (160 atoms): 1,977 to 6,755 s each on 4 vCPUs (AMD EPYC, Intel Xeon).", "r²SCAN relaxation, 128 runs (160 atoms): 87 to 1,146 s each on 16 vCPUs (AMD EPYC, Intel Xeon).", "HSE06 single point, 4 runs (160 atoms): 406 to 487 s each on 16 vCPUs (AMD EPYC)."]}